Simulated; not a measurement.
{"formula": "C18H18O5", "space_group": "C2", "property": "effective masses", "method": {"name": "r²SCAN+rVV10 without spin–orbit coupling or phonons, as the bare bands' conductivity masses, averaged over each edge's carriers at 300 K", "program": "The DFT code and BoltzTraP2 26.3.1"}, "notes": ["A carrier's mass is the harmonic mean over directions.", "The distance to the next band is the least at one k-point, among the states within 0.1 eV of the edge.", "A density-of-states mass gives the effective density of states at 300 K, and can lie under the conductivity mass where a band isn't parabolic.", "Values are capped at 50 mₑ. A heavier mass is only rough, and the interpolation's noise can make it far too light.", "Coordinates of k are in the reciprocal axes of the conventional cell.", "The remaining notes are on the crystal's structure and ground state.", "In a crystal of molecules, the gap in r²SCAN+rVV10 was typically 35 to 45% narrower than by G₀W₀ in our tests."], "structure": {"cell": {"a": 15.164, "b": 4.408, "c": 11.772, "beta": 113.61}, "sites": [["C", "4c", 0.0002, 0, 0.9013], ["C", "4c", 0.0137, 0.8046, 0.8053], ["C", "4c", 0.0876, 0.4261, 0.6691], ["C", "4c", 0.1272, 0.2267, 0.6114], ["C", "4c", 0.141, 0.5019, 0.7935], ["C", "4c", 0.2187, 0.1018, 0.6749], ["C", "4c", 0.2332, 0.379, 0.858], ["C", "4c", 0.2287, 0.6806, 0.2005], ["C", "4c", 0.2439, 0.3919, 0.3902], ["H", "4c", 0.0038, 0.9424, 0.7239], ["H", "4c", 0.0165, 0.5202, 0.6193], ["H", "4c", 0.0374, 0.6157, 0.2225], ["H", "4c", 0.0683, 0.1218, 0.1422], ["H", "4c", 0.0584, 0.1686, 0.9366], ["H", "4c", 0.0877, 0.1655, 0.5148], ["H", "4c", 0.1582, 0.5829, 0.1495], ["H", "4c", 0.2051, 0.8387, 0.5137], ["H", "4c", 0.2278, 0.9386, 0.0454], ["O", "2a", 0, 0.8158, 0], ["O", "4c", 0.1103, 0.6892, 0.8597], ["O", "4c", 0.1633, 0.2802, 0.3477]], "relaxed_in": "r²SCAN+rVV10", "starting_structure": "a measured one from the Crystallography Open Database"}, "values": {"electron_mass_mₑ": 7.9, "electron_masses_by_direction_mₑ": {"at 6° from a": 4.6, "along b": 8.5, "at 6° from the normal to the ab plane": 24}, "electron_density_of_states_mass_mₑ": 6.8, "effective_density_of_conduction_states_at_300_K_per_cm3": 4.4e+20, "conduction_bottom_at": "Γ", "distance_to_the_next_conduction_band_eV": 0.06, "hole_mass_mₑ": 4.5, "hole_masses_by_direction_mₑ": {"along b": 1.9, "along a": 8.2, "normal to the ab plane": "over 50"}, "hole_density_of_states_mass_mₑ": 7.4, "effective_density_of_valence_states_at_300_K_per_cm3": 5.1e+20, "valence_top_at": "zone-boundary point k = (0.5, 0.5, −0.5)", "distance_to_the_next_valence_band_eV": 0.0}, "ground_state": {"method": "r²SCAN+rVV10", "program": "dft", "energy_above_hull_meV_per_atom": 228, "magnetic_order": "none"}, "notes_on_the_results": {"notes": ["Holes, whose edge lies at the zone-boundary point k = (0.5, 0.5, −0.5): 1.86 mₑ along b, 8.15 along a and 350 normal to the ab plane, with a harmonic mean of 4.52. Their density-of-states mass, with all bands and valleys, is 7.43 mₑ. At the edge's own wavevector, the next band lies 0.09 eV lower. Among the states within 0.1 eV of the edge, that vertical distance falls to zero.", "The remaining notes are on the crystal's structure and ground state.", "Its volume ends 5% smaller than in the measured structure from which it began. The calculation leaves out thermal and zero-point expansion."], "on_the_method": {"known_error": "We have no test on crystals of molecules or on bands as narrow as its electrons' and holes', whose masses depend strongly on the functional, and whose real carriers often hop as small polarons."}}, "run_times": {"this_property": ["r²SCAN+rVV10 single point with band energies, 5 runs (41 atoms, 30 k-points): from 9 s (bands at 43 k-points) to 41 s (bands at 320 k-points) on 16 vCPUs (AMD EPYC), summing to 2.2 min.", "BoltzTraP2, band interpolation and Boltzmann transport (41 atoms, 6 bands, 494 irreducible k-points): 5 s on 4 vCPUs (Intel Xeon).", "Together these used 35 vCPU-minutes."]}}